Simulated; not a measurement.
{"formula": "Hf3ZrIn2C2", "space_group": "P3m1", "property": "relaxed structure and formation energy", "method": {"name": "r²SCAN", "program": "dft", "known_error": "On alloys and other crystals with few anions or none in our tests, it missed measured formation enthalpies by 0.05 eV per atom and volumes by 1.5% on average. Its competing phases and elements may have used any of our builds. Put on one zero, their energies agreed within 0.13 meV per atom in nine of ten, but about one magnetic run in fifty ended in another state."}, "notes": ["A learned potential took the relaxation's first steps, and DFT finished it. No distortion of lower symmetry was looked for, except any that an order of spins or orbitals brings, so the crystal may be unstable against one.", "The values with spin–orbit coupling rest on a further run, with no atom moved. All the others leave it out.", "The hull is built from a list of measured and predicted phases of these elements, in the same method. Most of those were relaxed by a learned potential and then loosely by DFT, which in a few left the potential's cell as it was.", "In our tests the cohesive energies of 22 transition metals missed by 0.4 eV per atom on average, and a compound carries its elements' errors in proportion.", "The states at the Fermi level are averaged over about 0.1 eV.", "A label such as Hf1 counts that element's sites, in the structure's order.", "Our list of phases has no other structure of this formula, so none was compared."], "structure": {"cell": {"a": 3.326, "c": 14.856}, "sites": [["Hf", "1a", 0, 0, 0], ["Hf", "1a", 0, 0, 0.334], ["Hf", "1b", "1/3", "2/3", 0.4975], ["Zr", "1b", "1/3", "2/3", 0.8343], ["In", "1a", 0, 0, 0.6649], ["In", "1b", "1/3", "2/3", 0.1673], ["C", "1c", "2/3", "1/3", 0.4158], ["C", "1c", "2/3", "1/3", 0.9199]], "relaxed_in": "r²SCAN", "before_relaxation": {"source": "a calculated one from the Open Quantum Materials Database", "space_group": "P3m1", "cell": {"a": 3.335, "c": 14.955}, "sites": [["Hf", "1a", 0, 0, 0], ["Hf", "1a", 0, 0, 0.3357], ["Hf", "1b", "1/3", "2/3", 0.4983], ["Zr", "1b", "1/3", "2/3", 0.8351], ["In", "1a", 0, 0, 0.6658], ["In", "1b", "1/3", "2/3", 0.1681], ["C", "1c", "2/3", "1/3", 0.4171], ["C", "1c", "2/3", "1/3", 0.9206]]}}, "values": {"formation_energy_eV_per_atom": -0.822, "energy_above_hull_meV_per_atom": 1, "cohesive_energy_eV_per_atom": 6.42, "band_gap_eV": 0.0, "states_at_fermi_level_per_eV_per_atom": 0.24, "unenhanced_sommerfeld_coefficient_mJ_per_K2_per_mol_of_atoms": 0.56, "density_g_per_cm3": 10.27, "volume_Å3_per_atom": 17.79, "magnetic_order": "none", "formation_energy_with_spin_orbit_eV_per_atom": -0.825, "band_gap_with_spin_orbit_eV": 0.0, "states_at_fermi_level_with_spin_orbit_per_eV_per_atom": 0.24, "dimensions_of_bonding": 3, "is_polar": true, "nearest_neighbours_Å": {"Hf–C": 2.26, "Zr–C": 2.3, "Hf–In": 3.13}, "neighbours": {"Hf1": "3 C at 2.26 Å, 3 Zr at 3.12 Å, 3 In at 3.14 Å and 6 Hf at 3.33 Å", "Hf2 and Hf3": "3 C at 2.27 Å, 9 Hf at 3.10 to 3.33 Å and 3 In at 3.13 to 3.14 Å", "Zr": "3 C at 2.30 Å, 3 Hf at 3.12 Å, 3 In at 3.17 Å and 6 Zr at 3.33 Å", "In1": "3 Hf at 3.14 Å, 3 Zr at 3.17 Å and 6 In at 3.33 Å [anticuboctahedron]", "In2": "6 Hf (3 at 3.13 and 3 at 3.14 Å) and 6 In at 3.33 Å [anticuboctahedron]", "C1": "6 Hf at 2.27 Å [CHf₆ octahedron, angles 86 to 94°]", "C2": "3 Hf at 2.26 Å and 3 Zr at 2.30 Å [CHf₃Zr₃ octahedron, angles 86 to 95°]"}, "lowest_mixture_of_other_formulas": [{"formula": "Hf4Zr2In3C3", "space_group": "C2/c", "share_of_atoms": 0.75, "formation_energy_eV_per_atom": -0.825, "structure_is_from": "OQMD"}, {"formula": "Hf2InC", "space_group": "P6_3/mmc", "share_of_atoms": 0.25, "formation_energy_eV_per_atom": -0.819, "structure_is_from": "the Materials Project"}], "energy_above_that_mixture_meV_per_atom": 1}, "notes_on_the_results": {"notes": ["Through its 3 C, Hf1 shares edges with 3 Zr, and corners with 6 Hf (Hf–C–Hf 95°) and 3 Zr. Through their 3 C, Hf2 and Hf3 each share edges with 3 Hf, and corners with 9 Hf (Hf–C–Hf 94 to 180°). Through its 3 C, Zr shares edges with 3 Hf, and corners with 3 Hf and 6 Zr (Zr–C–Zr 92°). That count leaves out In.", "The formation energy is relative to hcp Hf, ω-Zr (lower in r²SCAN than its usual form), tetragonal In and graphite.", "No lower state came from starting with parallel spins."]}, "run_times": {"relaxation_and_ground_state": ["The learned potential PET-MAD, first guess at the structure, which DFT may not use (8 atoms): 11 s on 4 vCPUs (AMD EPYC).", "r²SCAN single point, 5 runs (8 atoms): from 16 s (324 k-points, light settings) to 53 s (900 k-points) on 4 vCPUs (Intel Xeon), summing to 2.6 min.", "r²SCAN relaxation (8 atoms, 288 k-points, 5 steps): 42 s on 4 vCPUs (Intel Xeon).", "r²SCAN single point with band energies (8 atoms, 432 k-points, bands at 182 k-points): 18 s on 16 vCPUs (Intel Xeon).", "r²SCAN single point with density of states (8 atoms, 162 k-points, 1,296-point k-mesh for the density of states): 28 s on 4 vCPUs (Intel Xeon).", "r²SCAN+SOC single point with density of states (8 atoms, 162 k-points, 1,296-point k-mesh for the density of states): 37 s on 16 vCPUs (Intel Xeon).", "Together these used 30 vCPU-minutes."]}}